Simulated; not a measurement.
{"formula": "CaRuRhC2", "space_group": "I-4m2", "property": "electric field gradients and quadrupole couplings", "method": {"name": "r²SCAN", "program": "dft", "known_error": "In our tests on 74 crystals, 83 quadrupole couplings of various elements lay typically 10% from the measured ones, and within 25% four times in five, though small ones can be far off."}, "notes": ["The gradients are for atoms at rest. Vzz is the tensor's principal value of largest size. A coupling is the size of eQVzz/h, for the isotope's tabulated quadrupole moment Q (Stone, IAEA, INDC(NDS)-0833, 2021)."], "caution": "Some of these results are doubtful; see the notes after them.", "structure": {"cell": {"a": 3.721, "c": 10.141}, "sites": [["Ca", "2a", 0, 0, 0], ["Ru", "2c", 0, 0.5, 0.25], ["Rh", "2d", 0, 0.5, 0.75], ["C", "4e", 0, 0, 0.3392]], "relaxed_in": "r²SCAN", "starting_structure": "a guess, made by putting other elements into a known structure and scaling its cell"}, "values": {"sites": {"Ca": {"Vzz_1e21_V_per_m2": -2.39, "asymmetry": 0.0, "Vzz_axis": "along c (towards a neighbouring C)", "isotope": "43Ca", "quadrupole_coupling_size_MHz": 2.35, "highest_NQR_line_MHz": 0.505}, "Ru": {"Vzz_1e21_V_per_m2": 8.0, "asymmetry": 0.0, "isotope": "101Ru", "quadrupole_coupling_size_MHz": 89.0, "highest_NQR_line_MHz": 26.7}, "Rh": {"Vzz_1e21_V_per_m2": 7.93, "asymmetry": 0.0}, "C": {"Vzz_1e21_V_per_m2": -0.54, "asymmetry": 0.33}}}, "ground_state": {"method": "r²SCAN", "program": "dft", "energy_above_hull_meV_per_atom": 276, "magnetic_order": "none"}, "notes_on_the_results": {"notes": ["At Ru, Rh and C, a coarser mesh of k-points may change the gradient by up to a quarter, or by 0.04 × 10²¹ V/m² where it is small."]}, "run_times": {"this_property": ["r²SCAN single point with electric field gradients (5 atoms, 6,561 k-points): 11 s on 16 vCPUs (AMD EPYC).", "r²SCAN single point with electric field gradients (5 atoms, 3,087 k-points): 22 s on 4 vCPUs (AMD EPYC).", "Together these used 4.4 vCPU-minutes."]}}